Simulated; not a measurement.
{"formula": "Pd7Pt5", "space_group": "Cm", "property": "plasma frequency and Fermi velocity", "method": {"name": "r²SCAN", "program": "The DFT code and BoltzTraP2 26.3.1", "known_error": "In our tests on 28 metals, its plasma frequencies missed the measured ones by 13% in the median and were mostly too high, most of all in the magnets Fe and FeSn, at 1.7 and 2.6 times the measured."}, "notes": ["The sums over the Fermi surface are at 300 K, without spin–orbit coupling. The plasma frequency is Drude's, unscreened. All electrons are taken to have one mean free path λ, which isn't calculated. Correlations that make electrons heavier are left out.", "These are the figures of the magnetic order that is given, and can change much with that order."], "caution": "Some of these results are doubtful; see the notes after them.", "structure": {"cell": {"a": 11.791, "b": 3.915, "c": 8.766, "beta": 116.65}, "sites": [["Pd", "2a", 0, 0, 0], ["Pd", "2a", 0.0828, 0, 0.7505], ["Pd", "2a", 0.1663, 0, 0.5013], ["Pd", "2a", 0.2498, 0, 0.2514], ["Pd", "2a", 0.4166, 0, 0.75], ["Pd", "2a", 0.5, 0, 0.5003], ["Pd", "2a", 0.8321, 0, 0.5006], ["Pt", "2a", 0.3332, 0, 0.0002], ["Pt", "2a", 0.5829, 0, 0.2501], ["Pt", "2a", 0.6665, 0, 0.0011], ["Pt", "2a", 0.7495, 0, 0.7513], ["Pt", "2a", 0.9162, 0, 0.2502]], "relaxed_in": "r²SCAN", "starting_structure": "a calculated one from the Alexandria database"}, "values": {"plasma_frequency_eV": 5.41, "rms_fermi_velocity_1e5_m_per_s": 3.33, "resistivity_times_mean_free_path_1e-16_ohm_m2": 6.84, "lowest_plasma_frequency_eV": 5.09, "highest_plasma_frequency_eV": 5.64, "resistivity_times_mean_free_path_along_best_axis_1e-16_ohm_m2": 6.29, "resistivity_times_mean_free_path_along_worst_axis_1e-16_ohm_m2": 7.68, "spin_polarisation_of_current_percent": 1}, "ground_state": {"method": "r²SCAN", "program": "dft", "energy_above_hull_meV_per_atom": 15, "magnetic_order": "ferromagnetic"}, "notes_on_the_results": {"notes": ["The plasma frequency is 5.64 eV along b, 5.50 along a and 5.09 normal to the ab plane, with a root mean square of 5.41.", "The resistivity times λ is 6.29 × 10⁻¹⁶ Ω m² along b, 6.69 at 4° from a and 7.68 at 4° from the normal to the ab plane, with a harmonic mean of 6.84.", "The mean plasma frequency is 3.84 eV for the majority spin and 3.81 eV for the minority spin, which add in squares. In these sums the two spins have 0.44 and 1.09 states per eV and atom, with root-mean-square velocities of 4.42 and 2.77 × 10⁵ m/s. With one relaxation time, the current's spin polarisation is 1%, in favour of the majority spin.", "A check of the slopes at some points suggests that the interpolation makes the plasma frequency about 4% too low.", "The remaining notes are on the crystal's structure and ground state.", "DFT often gives a metal weak moments that the real one lacks, so this one's may not be real.", "The moments vanish in a run with spin–orbit coupling, so the magnetic order that is given may exist only without it."]}, "run_times": {"this_property": ["r²SCAN single point with band energies, 78 runs (12 atoms, 525 k-points, spin-polarised): from 60 s (bands at 283 k-points) to 5.0 min (bands at 343 k-points) on 16 vCPUs, summing to 2.5 h.", "BoltzTraP2, band interpolation and Boltzmann transport, 4 runs (12 atoms, 29 bands): from 27 s (314 irreducible k-points) to 75 s (2,378 irreducible k-points) on 4 vCPUs (AMD EPYC), summing to 2.8 min.", "BoltzTraP2, band interpolation and Boltzmann transport, 2 runs (12 atoms, 29 bands): 2.5 min (6,860 irreducible k-points) and 14 min (14,080 irreducible k-points) on 32 vCPUs (AMD EPYC).", "Together these used 50 vCPU-hours."]}}